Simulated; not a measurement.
{"step": "Ru(acac)(CO)2* → Ru(CO)2* + acac*", "abbreviations": {"acac": "acetylacetonate, C5H7O2"}, "face": "RuAl(100)", "about": "Part of a network of reactions for the thermal atomic layer deposition of RuAl on itself. The slab was cut from the crystal at rev-vdW-DF2's lattice (a = 2.993 Å), and is 8.8 Å thick, with its lowest 57% of atoms held and Al outermost. In rev-vdW-DF2 it had the lowest surface energy of 8 endings of 5 low-index faces that aren't polar, each in its smallest cell, at chemical potentials midway between those of the film's equilibria with its two neighbouring solids. In rev-vdW-DF2's tests of this slab with Cl, CO and an adatom, a finer k-mesh than the energies' moved an energy of adsorption by up to 0.02 eV (0.9%), a wider cell (where the site was the same) by 0.02 eV (0.9%), and more held layers by 0.02 eV (1.2%), where the percentages are of those energies' mean size.", "method": "Plane-wave PAW DFT in our DFT code. rev-vdW-DF2 made the structures and vibrations, from starts that learned potentials proposed, and r²SCAN+rVV10, optB88-vdW and RPBE are single points on those structures. optB88-vdW is close kin to rev-vdW-DF2, so their agreement shows little, and RPBE has no dispersion, so it binds large fragments too weakly. A star marks what is adsorbed. Each fragment is alone in its cell on a clean face, where a film that grows is crowded and rough. Energies are electronic, with no zero-point energy unless they say so. The slab is Al72Ru54, with its lowest 72 atoms held, in a cell of 1.61 nm² by 27.5 Å, with a dipole correction. Its k-mesh is 2×2 shifted for structures and 3×3 for energies, which are extrapolated from a Gaussian smearing of 0.2 eV. Each energy had a search for lower electronic states. rev-vdW-DF2's also tested for a magnet, and the other methods have spin only where it found one. Wavenumbers are with the slab held still, so by the reduced mass the stretch of a bond to one of its atoms is too low, by up to about half where that atom is much the lighter. Reactants and products are each at their lowest found, and apart, from runs that aren't among those timed here. Atoms count as bonded within 1.22 times the sum of their covalent radii plus 0.1 Å, and hollows of different stacking aren't told apart.", "search": "The learned potential PET-MAD began 32 scans, and refined the lowest, which it also tried at 24 other places. Another learned potential climbed from 32 copies of the lowest tops. DFT tried 4 of the lowest paths, and a lower one may exist. Moves between sites and conformers are taken to be faster than the step. One calculator jumped between all these structures, which is the likely cause of any warning on its trajectory's energy.", "known_errors": ["Against 15 barriers of small molecules on Ru, Rh, Ir and NiAl, derived from measurements (three are those of functionals that match molecular beams, one of them RPBE), the mean absolute error was 0.41 eV (46% of the mean size) in rev-vdW-DF2, 0.50 (55%) in r²SCAN+rVV10, 0.35 (39%) in optB88-vdW and 0.16 (18%) in RPBE. On average rev-vdW-DF2 put the 7 from the gas 0.56 eV (77%) too low, the 5 splittings on the surface 0.29 eV (31%) too low and the 3 recombinations 0.28 eV (22%) too high. In rev-vdW-DF2, 29 differences between them of over 0.2 eV (0.87 on average) were 58% off, and 86% had the right sign. So rev-vdW-DF2 missed our pass mark (0.2 eV and 25%, with differences under 50% off and 85% right in sign). RPBE met it. Trends between faces are barely tested. No measured case had a halogen, a precursor or a large ligand, or was on Mo or a silicide.", "In all 26 whole reactions that were checked against tabulated enthalpies (of metal halides, carbonyls and RuO₄), all four methods put the way from the gaseous precursor to the film too far uphill, by a mean 1.6 to 1.9 eV a molecule (47% to 57% of the mean size). Their spread doesn't show this error, and how it's shared among the steps is unknown.", "A random 162 steps were searched again on PET-MAD alone, about three times as hard and from another seed. In rev-vdW-DF2 its top was over 0.1 eV lower (about 14% of a typical barrier) in 24, and that much higher in 11. Only 10 of the lower ones were converged saddles that lead to the products, and those were at most 0.5 eV lower.", "As a test of the program alone, VASP made r²SCAN+rVV10 single points on the same structures for 1099 steps of smaller fragments without spin. Its barriers differed from our DFT code's by a mean 0.004 eV (0.6% of their mean size), and by at most 0.03."], "outcome": "The top is a saddle that was converged on DFT's forces, with a negative curvature along its mode. DFT relaxations from its two sides gave the structures before and after it. Those could stop at 0.05 eV/Å, so either may be a shelf and no true minimum. The Ru–O distance is already 2.46 Å in the minimum before this saddle, which is past what counts as a bond. ", "top_above_the_reactants_eV": {"rev-vdW-DF2": 0.27, "r²SCAN+rVV10": 0.44, "optB88-vdW": 0.24, "RPBE": 0.02, "range": "0.42 eV, 173% of their mean size (0.20 eV without RPBE)"}, "reaction_energy_eV": {"rev-vdW-DF2": -0.17, "r²SCAN+rVV10": 0.15, "optB88-vdW": -0.24, "RPBE": -0.36, "range": "0.51 eV, 222% of their mean size (0.39 eV without RPBE)", "signs": "differ"}, "rates": {"about": "By transition-state theory, at kT/h over the highest in free energy of the top and the two sides, with no tunnelling, diffusion or count of equivalent paths. Where two fragments meet, a constant is per site, and is to be multiplied by both coverages. The adsorbate's atoms vibrate harmonically on a rigid slab, with imaginary modes and those under 50 cm⁻¹ raised to that, which understates the entropy of what is loosely bound.", "°C": [200, 300, 400], "forward": {"rev-vdW-DF2_zero_point_change_to_the_top_eV": -0.03, "rev-vdW-DF2_prefactor_over_the_top_at_300_°C_per_s": "3.9e+13", "log10_rate_constant_per_s": {"rev-vdW-DF2": [10.9, 11.5, 11.8], "r²SCAN+rVV10": [9.2, 10.0, 10.6], "optB88-vdW": [11.3, 11.7, 12.1], "RPBE": [13.0, 13.1, 13.1], "range": [3.8, 3.1, 2.5], "range_without_RPBE": [2.1, 1.7, 1.5]}}, "backward": {"rev-vdW-DF2_zero_point_change_to_the_top_eV": 0.02, "rev-vdW-DF2_prefactor_over_the_top_at_300_°C_per_s": "2.0e+13", "log10_rate_constant_per_s": {"rev-vdW-DF2": [8.4, 9.3, 9.9], "r²SCAN+rVV10": [10.1, 10.7, 11.1], "optB88-vdW": [8.1, 9.0, 9.7], "RPBE": [8.4, 9.3, 9.8], "range": [2.0, 1.7, 1.4], "range_without_RPBE": [2.0, 1.7, 1.4]}}}, "in_rev-vdW-DF2": {"apart": {"Ru(acac)(CO)2*": "Ru to 4 Al and 1 Ru; O to 1 Al (×2)", "Ru(CO)2*": "Ru to 4 Al and 1 Ru", "acac*": "O to 1 Al (×2); C to 1 Al (×2)"}, "along_the_path": {"before": {"eV_against_the_top_on_the_structures_mesh": -0.17, "parting_Ru1–O7_Å": 2.46, "bonded": "Ru to 4 Al and 1 Ru; O to 1 Al (×2)"}, "top": {"eV_against_the_top_on_the_structures_mesh": 0.0, "parting_Ru1–O7_Å": 3.37, "bonded": "Ru to 4 Al and 1 Ru; O to 2 Al; O to 1 Al"}, "after": {"eV_against_the_top_on_the_structures_mesh": -0.57, "parting_Ru1–O7_Å": 4.66, "bonded": "Ru to 4 Al and 1 Ru; O to 1 Al (×2)"}}, "at_the_top": {"bonds_to_the_slab_Å": {"Ru1–Al(s)": [2.43, 2.58, 2.6, 2.74], "Ru1–Ru(s)": [2.98], "O7–Al(s)": [1.94, 2.28], "O15–Al(s)": [1.9]}, "own_bonds_Å": {"C2–C6": 1.49, "C6–O7": 1.31, "C6–C8": 1.4, "C8–C10": 1.4, "C10–C11": 1.5, "C10–O15": 1.3, "Ru1–C16": 1.89, "C16–O17": 1.17, "Ru1–C18": 1.89, "C18–O19": 1.18}, "bader_charge_e": -3.01, "bader_charges_e": {"Ru1": -0.93, "C2": -0.0, "C6": 0.68, "O7": -1.37, "C8": -0.04, "C10": 0.71, "C11": 0.02, "O15": -1.33, "C16": 0.69, "O17": -1.16, "C18": 0.69, "O19": -1.16}, "work_function_eV": {"clean": 3.39, "with_it": 3.84}, "d_band_centre_of_the_bonded_atoms_when_clean_eV": -1.23, "largest_move_of_a_slab_atom_Å": 0.27, "wavenumbers_cm-1": "26i 35 37 46 57 70 76 115 120 127 131 145 160 164 174 214 217 274 364 389 401 442 451 492 496 506 523 525 616 648 788 928 935 992 1001 1006 1009 1173 1272 1327 1346 1350 1389 1397 1415 1419 1463 1524 1843 1866 2852 2891 2921 2982 3041 3053 3115", "structure_Å": "Ru1 0.00 0.00 1.65; C2 3.09 0.84 3.46; H3 3.43 1.04 4.49; H4 1.99 0.75 3.43; H5 3.34 1.71 2.82; C6 3.70 -0.39 2.89; O7 3.29 -0.76 1.71; C8 4.69 -1.11 3.56; H9 4.98 -0.76 4.55; C10 5.31 -2.27 3.08; C11 6.31 -3.01 3.90; H12 6.43 -2.59 4.91; H13 6.03 -4.07 3.98; H14 7.29 -2.98 3.39; O15 5.09 -2.78 1.90; C16 -0.38 -1.54 2.68; O17 -0.72 -2.44 3.37; C18 -0.50 1.51 2.67; O19 -0.92 2.39 3.33; Ru(s) 0.24 -0.01 -1.32; Al(s) 0.21 2.07 0.13; Al(s) 2.31 -0.06 0.19; Al(s) -1.88 -0.01 0.12; Al(s) 0.23 -2.08 0.11; Al(s) 4.42 -2.10 0.26"}}, "notes": ["Whatever has over nine atoms other than H is in a wider cell than the rest. Each energy is taken against its own cell's clean slab."], "run_times": ["a search for a fragment's poses with the learned potential PET-MAD (145 atoms): 1,779 s on 16 vCPUs (AMD EPYC).", "a search for a step's saddles with the learned potential PET-MAD (145 atoms): 2,384 s on 16 vCPUs (AMD EPYC).", "rev-vdW-DF2 search for a saddle and its ends in our DFT code, with the learned potential PET-MAD choosing the steps, 6 runs (145 atoms): 543 to 2,790 s each on 16 vCPUs (AMD EPYC, Intel Xeon).", "rev-vdW-DF2 relaxation of a slab in our DFT code (126 atoms): 84 s on 16 vCPUs (AMD EPYC).", "rev-vdW-DF2 single point on a slab in our DFT code, with a search for lower electronic states, 3 runs (126 to 145 atoms): 52 to 442 s each on 16 vCPUs (AMD EPYC).", "r²SCAN+rVV10 single point on a slab in our DFT code, with a search for lower electronic states, 2 runs (126 to 145 atoms): 223 to 325 s each on 16 vCPUs (AMD EPYC).", "optB88-vdW single point on a slab in our DFT code, with a search for lower electronic states, 2 runs (126 to 145 atoms): 91 to 96 s each on 16 vCPUs (AMD EPYC).", "RPBE single point on a slab in our DFT code, with a search for lower electronic states, 2 runs (126 to 145 atoms): 63 to 72 s each on 16 vCPUs (AMD EPYC).", "searches for saddles and their ends with a learned potential, and not DFT (145 atoms): 37 s on one shared H100.", "rev-vdW-DF2 force constants of an adsorbate by finite differences in our DFT code, 4 runs (145 atoms): 766 to 2,279 s each on 16 vCPUs (AMD EPYC, Intel Xeon)."]}